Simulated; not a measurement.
{"formula": "LaYTeS", "space_group": "R3m", "property": "electric field gradients and quadrupole couplings", "method": {"name": "r²SCAN+rVV10", "program": "dft", "known_error": "In our tests on 74 crystals, 83 quadrupole couplings of various elements lay typically 10% from the measured ones, and within 25% four times in five, though small ones can be far off."}, "notes": ["The gradients are for atoms at rest. Vzz is the tensor's principal value of largest size. A coupling is the size of eQVzz/h, for the isotope's tabulated quadrupole moment Q (Stone, IAEA, INDC(NDS)-0833, 2021).", "Spin–orbit coupling is left out, which can move the gradients at and beside Te. In our tests it moved some heavy elements' by next to nothing, and Bi's in Bi₂Se₃ by over half."], "caution": "Some of these results are doubtful; see the notes after them.", "values": {"sites": {"La": {"Vzz_1e21_V_per_m2": -1.17, "asymmetry": 0.0, "Vzz_axis": "along c", "isotope": "139La", "quadrupole_coupling_size_MHz": 5.83, "highest_NQR_line_MHz": 1.25}, "Y": {"Vzz_1e21_V_per_m2": -0.86, "asymmetry": 0.0}, "Te": {"Vzz_1e21_V_per_m2": 3.59, "asymmetry": 0.0}, "S": {"Vzz_1e21_V_per_m2": -1.53, "asymmetry": 0.0, "isotope": "33S", "quadrupole_coupling_size_MHz": 2.57, "highest_NQR_line_MHz": 1.29}}}, "structure": {"cell": {"a": 4.109, "c": 22.176}, "sites": [["La", "3a", 0, 0, 0], ["Y", "3a", 0, 0, 0.194], ["Te", "3a", 0, 0, 0.4346], ["S", "3a", 0, 0, 0.5935]], "relaxed_in": "r²SCAN+rVV10", "starting_structure": "a calculated one from the Alexandria database"}, "ground_state": {"method": "r²SCAN+rVV10", "program": "dft", "energy_above_hull_meV_per_atom": 53, "magnetic_order": "none"}, "notes_on_the_results": {"notes": ["At Y, Te and S, a coarser mesh of k-points may change the gradient by up to a quarter, or by 0.04 × 10²¹ V/m² where it is small."]}, "run_times": {"this_property": ["r²SCAN+rVV10 single point with electric field gradients, 2 runs (4 atoms): 15 s (4,000 k-points) and 35 s (10,800 k-points) on 16 vCPUs (AMD EPYC)."]}}